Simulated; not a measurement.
{"formula": "Ba2PdAu3Sb4", "space_group": "P-4m2", "property": "plasma frequency and Fermi velocity", "method": {"name": "r²SCAN+rVV10", "program": "The DFT code and BoltzTraP2 26.3.1", "known_error": "In our tests on 28 metals, its plasma frequencies missed the measured ones by 13% in the median and were mostly too high, most of all in the magnets Fe and FeSn, at 1.7 and 2.6 times the measured."}, "notes": ["BoltzTraP2 interpolated the bands from 1350 irreducible k-points. The sums over the Fermi surface are at 300 K, without spin–orbit coupling. The plasma frequency is Drude's, unscreened. All electrons are taken to have one mean free path λ, which isn't calculated. Correlations that make electrons heavier are left out."], "values": {"plasma_frequency_eV": 3.86, "rms_fermi_velocity_1e5_m_per_s": 6.19, "resistivity_times_mean_free_path_1e-16_ohm_m2": 22.1, "lowest_plasma_frequency_eV": 2.53, "highest_plasma_frequency_eV": 4.38, "resistivity_times_mean_free_path_along_best_axis_1e-16_ohm_m2": 17.7, "resistivity_times_mean_free_path_along_worst_axis_1e-16_ohm_m2": 42.9}, "structure": {"cell": {"a": 4.837, "c": 11.035}, "sites": [["Ba", "2g", 0, 0.5, 0.2414], ["Pd", "1a", 0, 0, 0], ["Au", "1b", 0.5, 0.5, 0], ["Au", "2g", 0, 0.5, 0.6333], ["Sb", "1c", 0.5, 0.5, 0.5], ["Sb", "1d", 0, 0, 0.5], ["Sb", "2g", 0, 0.5, 0.8785]], "relaxed_in": "r²SCAN+rVV10", "starting_structure": "a calculated one from the Alexandria database"}, "ground_state": {"method": "r²SCAN+rVV10", "program": "dft", "energy_above_hull_meV_per_atom": 39, "magnetic_order": "none"}, "notes_on_the_results": {"notes": ["The plasma frequency is 4.38 eV in the ab plane and 2.53 along c, with a root mean square of 3.86. On their own k-mesh, these sums have 0.38 states per eV and atom at the Fermi level.", "The resistivity times λ is 17.7 × 10⁻¹⁶ Ω m² in the ab plane and 42.9 along c, with a harmonic mean of 22.1."]}, "run_times": {"this_property": ["r²SCAN+rVV10 single point with band energies, 10 runs (10 atoms, 192 k-points): from 8 s (bands at 40 k-points) to 60 s (bands at 320 k-points) on 16 vCPUs, summing to 6.0 min.", "BoltzTraP2, band interpolation and Boltzmann transport, 5 runs (10 atoms, 6 bands): from 6 s (40 irreducible k-points) to 24 s (1,350 irreducible k-points) on 4 vCPUs (AMD EPYC), summing to 52 s.", "Together these used 99 vCPU-minutes."]}}